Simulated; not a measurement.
{"title": "On MgF₂(110), one Mg atom takes 1 N₂H₄", "sort": "ligand addition", "process": "A model of a step in thermal atomic layer etching. Materials and reagents are varied systematically, so this pair needn't be a known or workable etch.", "surface": "MgF₂(110). The reacting atom is one of the top Mg atoms, chosen for its low coordination. It starts with 5 F as neighbours, of which no F is terminal.", "notation": "Each energy is that of its equation's right side less the left, so it's negative where energy is released. What isn't in square brackets is a gas.", "series": [{"series": "On fluorides and fluorinated surfaces, a metal atom takes 1 N₂H₄", "what_changes": "the surface", "here": "MgF₂(110)"}, {"series": "On MgF₂(110), one Mg atom takes 1 of a neutral base", "what_changes": "the ligand", "here": "N₂H₄"}, {"series": "On MgF₂(110), one Mg atom takes one N₂H₄ after another", "what_changes": "their number", "here": 1}], "method": {"slab": "The slab was cut from the crystal, at r²SCAN+rVV10's lattice, as a stoichiometric and nonpolar one whose ending the learned potential PET-MAD chose. Both its sides were relaxed in r²SCAN+rVV10 before its lowest atoms were held. For this record DFT relaxed all but the 40 held atoms of the slab's 144 (Mg₄₈F₉₆), in a periodic cell of 13.02 by 13.78 Å at 62° (1.58 nm²) that is 30 Å high.", "dft": "Plane-wave PAW DFT in our DFT code, with a cutoff of 570 eV (around which the plane waves fade out), the Γ point alone, Gaussian smearing of 0.02 eV and a dipole correction. Each gas is one molecule in a box, at the same cutoff. Structures were converged on r²SCAN+rVV10's own forces, to 0.03 eV/Å unless a doubt says otherwise, by our optimiser, in which a learned potential only chooses the next point. Each energy is then a single point with a search for lower electronic states, magnetic ones included. The values in HSE06-D3(BJ), rev-vdW-DF2, RPBE and ωB97M-V are such single points on r²SCAN+rVV10's structures, and not those methods' own minima or saddles. RPBE has no dispersion term, so can put a state that dispersion binds, as it does a large adsorbed molecule, far too high. VASP 6.6.1 repeated r²SCAN+rVV10's single points, with its own PAW datasets and a cutoff of 600 eV.", "search": "Each changed surface was searched with the potential PET-MAD-S 1.6, learned from r²SCAN without spin, with D3(BJ) added, in 192 to 528 relaxations from random starts, short hot dynamics, ligands placed anew and hops of anions. Only forms in which every ligand is whole and bonded to the reacting atom, and no other metal atom has moved by over 1.6 Å, were counted. Those counts include a deeper search, from new starts and with more moves of anions, for the surface without its Mg atom and 2 F. The vacancy was also searched without the limit on moves. Molecules' shapes and spins were searched with the learned potential OrbMol-v2. DFT relaxed the lowest one or few of each, and its own lowest is given. A lower form may exist.", "crystal": "The bulk crystal is MgF₂ in the space group P4_2/mnm, relaxed in r²SCAN+rVV10, with a 5×5×7 mesh of k-points."}, "known_errors": ["This sort of step hasn't been checked against measurements on surfaces.", "A search with twice the effort and another seed led DFT to a form of one of the changed surfaces over 0.1 eV lower in 11 of 46 repeated cases (by up to 1.33 eV). Those repeats were made without any deeper search. On halides, slabs with 1.5 to 2.1 times the atoms changed 12 cases' energies by 0.076 eV on average (2.1% of their mean size), and by at most 0.22. VASP, on the same structures and where it found the same total moments, changed 26 cases' energies by 0.035 eV on average (1.3% of their mean size), and by at most 0.18. A finer k-mesh changed 24 cases' energies by 0.007 eV on average (0.2% of their mean size), and by at most 0.08.", "With two or more ligands on the atom, one search alone can miss a far lower form. ", "Molecules and crystals passed our check of the changes between like cases, against measured or tabulated enthalpies, which include the vibrations that these energies lack. r²SCAN+rVV10's mean errors, with their shares of the enthalpies' mean size, were 0.17 eV (5%) for 19 sublimations of halides, 0.10 eV (9%) for 13 gaseous dimers and adducts, 0.31 eV (33%) for 9 gas reactions that each exchange two to four F for Cl (half of it from InF₃ alone) and 0.33 eV (35%) for 4 reactions that form gaseous acetylacetonates. In the first two groups its values mostly lie above the enthalpies. On r²SCAN+rVV10's structures the four shares were 4, 8, 50 and 52% in HSE06-D3(BJ); 11, 10, 39 and 46% in rev-vdW-DF2; 43, 42, 41 and 53% in RPBE; 4, 5, 35 and 24% in ωB97M-V.", "Energies are electronic ones, extrapolated to no smearing, with no zero-point, thermal or entropy terms and no spin–orbit coupling. They hold for this slab and coverage, and the slab's size wasn't varied for this case.", "These are differences between minima. No barrier was calculated, nor any decomposition of the ligands, and each gas is the one written molecule, though some would condense or form larger ones."], "values": [{"quantity": "energy to take up the last ligand", "definition": "[the starting surface] + N₂H₄ → [the surface with 1 N₂H₄ on its Mg atom]", "eV": {"r²SCAN+rVV10": -2.14, "HSE06-D3(BJ)": -2.02, "rev-vdW-DF2": -1.94, "RPBE": -1.22, "ωB97M-V": -2.09, "r²SCAN+rVV10 in VASP": -2.17}, "agreement": "The 4 methods with dispersion agree on the sign, and span 0.20 eV, or 9% of r²SCAN+rVV10's value. RPBE, without dispersion, has the same sign as r²SCAN+rVV10."}, {"quantity": "energy for the atom to leave with its ligands", "definition": "[the surface with 1 N₂H₄ on its Mg atom] → [the surface without its Mg atom and 2 F] + MgF₂(N₂H₄)", "eV": {"r²SCAN+rVV10": 6.95, "HSE06-D3(BJ)": 6.62, "rev-vdW-DF2": 6.09, "RPBE": 4.52, "ωB97M-V": 6.71, "r²SCAN+rVV10 in VASP": 7.03}, "agreement": "The 4 methods with dispersion agree on the sign, and span 0.86 eV, or 12% of r²SCAN+rVV10's value. RPBE, without dispersion, has the same sign as r²SCAN+rVV10."}, {"quantity": "energy for the atom to leave as its plain halide", "definition": "[the starting surface] → [the surface without its Mg atom and 2 F] + MgF₂", "eV": {"r²SCAN+rVV10": 6.21, "HSE06-D3(BJ)": 5.95, "rev-vdW-DF2": 5.42, "RPBE": 4.37, "ωB97M-V": 5.95, "r²SCAN+rVV10 in VASP": 6.28}, "agreement": "The 4 methods with dispersion agree on the sign, and span 0.79 eV, or 13% of r²SCAN+rVV10's value. RPBE, without dispersion, has the same sign as r²SCAN+rVV10."}, {"quantity": "energy of the whole removal from this site", "definition": "[the starting surface] + N₂H₄ → [the surface without its Mg atom and 2 F] + MgF₂(N₂H₄)", "eV": {"r²SCAN+rVV10": 4.8, "HSE06-D3(BJ)": 4.6, "rev-vdW-DF2": 4.15, "RPBE": 3.29, "ωB97M-V": 4.62, "r²SCAN+rVV10 in VASP": 4.86}, "agreement": "The 4 methods with dispersion agree on the sign, and span 0.65 eV, or 14% of r²SCAN+rVV10's value. RPBE, without dispersion, has the same sign as r²SCAN+rVV10."}, {"quantity": "energy of the vacancy's healing", "definition": "[the surface without its Mg atom and 2 F] → [the surface without its Mg atom and 2 F, with its other metal atoms free to change sites]", "eV": {"HSE06-D3(BJ)": -0.99, "rev-vdW-DF2": -1.0, "RPBE": -0.99, "ωB97M-V": -1.03, "r²SCAN+rVV10 in VASP": -1.06}}, {"quantity": "energy of the whole removal from the bulk crystal", "definition": "[one Mg atom's share of the bulk crystal] + N₂H₄ → MgF₂(N₂H₄)", "eV": {"r²SCAN+rVV10": 2.97, "HSE06-D3(BJ)": 2.89, "rev-vdW-DF2": 2.55, "RPBE": 1.96, "ωB97M-V": 2.85}, "agreement": "The 4 methods with dispersion agree on the sign, and span 0.42 eV, or 14% of r²SCAN+rVV10's value. RPBE, without dispersion, has the same sign as r²SCAN+rVV10."}], "notes": ["The energies of leaving and removal are to the vacancy at the atom's own site. Adding the energy of healing gives them once its neighbours have moved."], "states": {"about": "All of these are r²SCAN+rVV10's, unless a key names another method. An atom's number is its place in the cell, and a bonded neighbour is any atom within about 1.3 times the sum of the covalent radii. A slab's gap and edges are those of the whole thin slab at its k-points, surface states and underside included, so they aren't the material's own. Where a molecule has no bound empty level, its LUMO is a state of its box. The dipole is the whole cell's, and is positive where its positive end is on top. Numbers differ from state to state. Positions are those of the reacting atom, its ligands and their bonded neighbours, or of the atoms around a vacancy, with the vacuum along +z.", "each": [{"state": "the starting surface", "formula": "Mg₄₈F₉₆", "bonded_neighbours_Å": {"Mg47": "F111 1.91, F96 1.96, F128 1.96, F121 1.96, F118 1.96"}, "bonds_that_tie_it_to_the_surface_Å": {"Mg47": [1.91, 1.96, 1.96, 1.96, 1.96]}, "bader_charges_e": {"Mg47": 1.8}, "gap_eV": {"r²SCAN+rVV10": 6.8, "HSE06-D3(BJ)": 8.13}, "band_edges_from_the_vacuum_eV": {"r²SCAN+rVV10": {"highest_filled": -9.19, "lowest_empty": -2.39}, "HSE06-D3(BJ)": {"highest_filled": -10.33, "lowest_empty": -2.2}}, "dipole_e_Å": 0.01, "positions_Å": "Mg47 3.25 3.04 13.72; F96 2.03 4.55 13.90; F111 3.25 3.04 11.81; F118 4.48 1.52 13.90; F121 4.49 4.55 13.90; F128 2.03 1.52 13.91"}, {"state": "the surface with 1 N₂H₄ on its Mg atom", "formula": "Mg₄₈N₂H₄F₉₆", "bonded_neighbours_Å": {"Mg47": "F111 1.96, F128 1.97, F96 1.99, F118 2.00, F121 2.00, N145 2.23"}, "bonds_that_tie_it_to_the_surface_Å": {"Mg47": [1.96, 1.97, 1.99, 2.0, 2.0]}, "ligands'_bonds_to_metal_atoms_Å": ["N₂H₄: N145–Mg47 2.23, N146–Mg46 2.23"], "rise_from_its_starting_place_Å": 0.06, "bader_charges_e": {"Mg47": 1.79, "N145": -0.8, "sum over the ligands": 0.05}, "gap_eV": {"r²SCAN+rVV10": 6.54, "HSE06-D3(BJ)": 7.55}, "band_edges_from_the_vacuum_eV": {"r²SCAN+rVV10": {"highest_filled": -8.09, "lowest_empty": -1.55}, "HSE06-D3(BJ)": {"highest_filled": -8.94, "lowest_empty": -1.39}}, "dipole_e_Å": 0.77, "positions_Å": "Mg46 3.27 0.03 13.78; Mg47 3.24 3.01 13.78; F96 2.02 4.58 13.89; F111 3.26 3.09 11.82; F118 4.55 1.51 13.57; F121 4.48 4.58 13.89; F128 1.96 1.52 13.56; N145 3.46 2.22 15.85; N146 3.04 0.82 15.85; H147 3.08 2.68 16.68; H148 4.48 2.23 15.93; H149 3.41 0.35 16.68; H150 2.02 0.80 15.92"}, {"state": "N₂H₄", "formula": "N₂H₄", "other_starts_relaxed_by_dft_lie_higher_by_eV": [0.12], "bader_charges_e": {"N1": -0.69}}, {"state": "the surface without its Mg atom and 2 F", "formula": "Mg₄₇F₉₄", "other_starts_relaxed_by_dft_lie_higher_by_eV": [0.09, 0.3], "bonded_neighbours_Å": {"F109": "Mg31 1.88, Mg29 1.89", "F94": "Mg47 1.87, Mg22 1.88", "F116": "Mg46 1.85, Mg34 1.88", "F125": "Mg20 1.86, Mg46 1.88", "Mg47": "F94 1.87, F131 1.89, F112 1.94, F97 2.03, F121 2.07", "Mg36": "F130 1.87, F131 1.88, F117 1.92, F119 2.04, F118 2.06", "Mg22": "F94 1.88, F127 1.89, F96 1.94, F126 1.98, F95 2.09", "Mg20": "F125 1.86, F133 1.90, F124 1.94, F126 1.99, F93 2.02"}, "gap_eV": {"r²SCAN+rVV10": 6.23, "HSE06-D3(BJ)": 7.53}, "dipole_e_Å": 0.28, "positions_Å": "Mg20 -0.02 1.34 13.72; Mg22 0.05 4.73 13.71; Mg36 6.48 4.38 13.76; Mg47 3.29 5.99 13.79; F94 1.91 4.73 13.98; F109 3.29 3.06 11.81; F116 4.62 1.34 13.96; F125 1.82 1.34 13.99"}, {"state": "MgF₂(N₂H₄)", "formula": "MgN₂H₄F₂", "bonded_neighbours_Å": {"Mg1": "F2 1.76, F3 1.78, N4 2.14"}, "bader_charges_e": {"Mg1": 1.76, "F2": -0.9, "F3": -0.89, "N4": -0.82}, "homo_lumo_gap_eV": {"r²SCAN+rVV10": 6.23, "HSE06-D3(BJ)": 6.84}, "positions_Å": "Mg1 7.61 7.87 9.64; F2 8.25 6.87 10.95; F3 6.46 9.07 9.01; N4 8.54 7.49 7.75; N5 8.54 8.79 7.12; H6 8.05 6.79 7.20; H7 9.51 7.18 7.83; H8 8.57 8.69 6.11; H9 7.66 9.22 7.39"}, {"state": "MgF₂", "formula": "MgF₂", "bonded_neighbours_Å": {"Mg1": "F3 1.74, F2 1.74"}, "bader_charges_e": {"Mg1": 1.78, "F3": -0.89}}, {"state": "the surface without its Mg atom and 2 F, with its other metal atoms free to change sites", "formula": "Mg₄₇F₉₄", "bonded_neighbours_Å": {"Mg22": "F95 1.91, F110 1.92, F120 1.97, F117 1.98, F127 1.99", "F110": "Mg22 1.92, Mg29 1.98, Mg31 1.99", "F117": "Mg46 1.95, Mg22 1.98, Mg34 2.05", "F95": "Mg22 1.91, Mg47 1.91", "F127": "Mg46 1.99, Mg22 1.99, Mg20 2.01", "F120": "Mg22 1.97, Mg47 1.97, Mg36 1.98", "Mg20": "F94 1.87, F133 1.90, F126 1.96, F93 2.01, F127 2.01", "Mg24": "F97 1.87, F128 1.90, F100 1.96, F99 2.01, F98 2.01"}, "gap_eV": {"r²SCAN+rVV10": 6.66, "HSE06-D3(BJ)": 7.96}, "dipole_e_Å": 0.46}]}, "run_times": ["r²SCAN+rVV10 relaxation in our DFT code, with the learned potential PET-MAD choosing the steps, 6 runs (141 to 150 atoms): 34 to 82 s each on 16 vCPUs (AMD EPYC, Intel Xeon).", "r²SCAN+rVV10 single point in our DFT code, with a search for lower electronic states, 6 runs (141 to 150 atoms): 56 to 108 s each on 16 vCPUs (AMD EPYC).", "search for low forms with the learned potential PET-MAD and D3(BJ), 5 runs (141 to 150 atoms): 2,020 to 3,923 s each on 16 vCPUs (AMD EPYC, Intel Xeon).", "search for low forms with the learned potential PET-MAD and D3(BJ) (144 atoms): 3,133 s on 32 vCPUs (AMD EPYC).", "rev-vdW-DF2 single point in our DFT code, with a search for lower electronic states, 4 runs (141 to 150 atoms): 37 to 162 s each on 16 vCPUs (AMD EPYC, Intel Xeon).", "RPBE single point in our DFT code, with a search for lower electronic states, 4 runs (141 to 150 atoms): 31 to 69 s each on 16 vCPUs (AMD EPYC, Intel Xeon).", "HSE06-D3(BJ) single point in our DFT code, with a search for lower electronic states (144 atoms): 17 s on one H100.", "ωB97M-V single point in our DFT code, with a search for lower electronic states, 3 runs (141 to 144 atoms): 32 to 34 s each on one H200.", "HSE06-D3(BJ) single point in our DFT code, with a search for lower electronic states (150 atoms): 687 s on 16 vCPUs (Intel Xeon 6975P-C).", "ωB97M-V single point in our DFT code, with a search for lower electronic states (150 atoms): 2,011 s on 16 vCPUs (AMD EPYC 9755).", "search for a molecule's low forms with the learned potential OrbMol-v2, 3 runs (3 to 9 atoms): 12 to 19 s each on 8 vCPUs (AMD EPYC, Intel Xeon).", "r²SCAN+rVV10 relaxation of a molecule in our DFT code, with the learned potential OrbMol-v2 choosing the steps, 4 runs (3 to 9 atoms): 17 to 35 s each on 16 vCPUs (AMD EPYC).", "r²SCAN+rVV10 single point of a molecule in our DFT code, with a search for lower electronic states, 4 runs (3 to 9 atoms): 27 to 72 s each on 8 vCPUs (AMD EPYC).", "rev-vdW-DF2 single point of a molecule in our DFT code, with a search for lower electronic states, 3 runs (3 to 9 atoms): 17 to 60 s each on 8 vCPUs (AMD EPYC).", "RPBE single point of a molecule in our DFT code, with a search for lower electronic states, 3 runs (3 to 9 atoms): 12 to 35 s each on 8 vCPUs (AMD EPYC).", "HSE06-D3(BJ) single point of a molecule in our DFT code, with a search for lower electronic states, 3 runs (3 to 9 atoms): 21 to 65 s each on 8 vCPUs (AMD EPYC, AMD EPYC 9755).", "ωB97M-V single point of a molecule in our DFT code, with a search for lower electronic states, 2 runs (3 to 6 atoms): 62 to 74 s each on 8 vCPUs (AMD EPYC).", "HSE06-D3(BJ) single point in our DFT code, with a search for lower electronic states, 2 runs (141 atoms): 14 to 17 s each on one H200.", "a run of our DFT code that needed more memory (9 atoms): 93 s on 8 vCPUs (AMD EPYC).", "ωB97M-V single point of a molecule in our DFT code, with a search for lower electronic states (9 atoms): 105 s on 16 vCPUs (Intel Xeon 6975P-C).", "r²SCAN+rVV10 single point of the bulk crystal in our DFT code, with a search for lower electronic states (6 atoms): 4 s on 16 vCPUs (AMD EPYC).", "rev-vdW-DF2 single point of the bulk crystal in our DFT code, with a search for lower electronic states (6 atoms): 4 s on 16 vCPUs (AMD EPYC).", "RPBE single point of the bulk crystal in our DFT code, with a search for lower electronic states (6 atoms): 3 s on 16 vCPUs (AMD EPYC).", "HSE06-D3(BJ) single point of the bulk crystal in our DFT code, with a search for lower electronic states (6 atoms): 53 s on 16 vCPUs (AMD EPYC).", "ωB97M-V single point of the bulk crystal in our DFT code, with a search for lower electronic states (6 atoms): 18 s on one H200."]}